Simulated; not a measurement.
{"formula": "Ba2Bi2O7", "space_group": "Imma", "property": "electronic permittivity and Born charges", "method": {"name": "HSE06 perturbation theory, with the ions held, on the structure from r²SCAN", "program": "dft", "known_error": "In our tests of HSE06 on 19 crystals without moments, the electronic permittivity was typically 2% from the measured one, and at worst 35% too low."}, "notes": ["The indices and the reflectance, at normal incidence, hold well below the gap and above the vibrations, and the polarisability is by Clausius and Mossotti's relation. A single permittivity is a mean over directions, and the single index and the reflectance follow from the mean electronic permittivity. The principal indices are listed lowest first, and the birefringence is their spread.", "Tensors have x along a and y in the plane of a and b, and a Born tensor is that of the atom at its site's listed position, with a row for each direction of the field. An element's sites are numbered in the structure's order.", "The structure's stability wasn't tested in HSE06.", "The remaining notes are on the crystal's structure and ground state.", "The ground state's two gaps alone don't show whether spin–orbit coupling has inverted the bands."], "caution": "Some of these results are doubtful; see the notes after them.", "values": {"electronic_permittivity": 4.7, "refractive_index": 2.17, "principal_refractive_indices": [2.144, 2.176, 2.187], "birefringence": 0.044, "reflectance_below_the_gap": 0.136, "electronic_polarisability_Å3_per_formula_unit": 23.8, "electronic_permittivity_tensor": [[4.78, 0, 0], [0, 4.73, 0], [0, 0, 4.6]], "born_charges_e": [{"site": "Ba1", "mean": 2.86, "tensor": [[2.88, 0, 0], [0, 2.35, -0.21], [0, -0.06, 3.35]]}, {"site": "Ba2", "mean": 2.86, "tensor": [[2.73, 0, -0.49], [0, 2.95, 0], [-0.98, 0, 2.89]]}, {"site": "Bi1", "mean": 5.2, "tensor": [[5.61, 0, 0], [0, 5.79, 0.58], [0, 1.39, 4.18]]}, {"site": "Bi2", "mean": 5.35, "tensor": [[5.87, 0, 0.34], [0, 5.22, 0], [0.08, 0, 4.97]]}, {"site": "O1", "mean": -2.41, "tensor": [[-3.82, 0, 0], [0, -1.71, 0], [0, 0, -1.71]]}, {"site": "O2", "mean": -2.22, "tensor": [[-1.9, 0, 0], [0, -2.09, 0.25], [0, 0.26, -2.67]]}, {"site": "O3", "mean": -2.35, "tensor": [[-2.37, -0.69, -0.33], [-0.71, -2.6, -0.82], [-0.33, -0.82, -2.09]]}]}, "structure": {"cell": {"a": 8.011, "b": 11.038, "c": 8.175}, "sites": [["Ba", "4a", 0, 0, 0], ["Ba", "4c", 0.25, 0.25, 0.25], ["Bi", "4b", 0, 0, 0.5], ["Bi", "4d", 0.25, 0.25, 0.75], ["O", "4e", 0, 0.25, 0.8512], ["O", "8h", 0, 0.0915, 0.2851], ["O", "16j", 0.204, 0.1192, 0.5673]], "relaxed_in": "r²SCAN", "starting_structure": "a guess, made by putting other elements into another crystal's structure, and relaxing or resizing it with learned potentials"}, "ground_state": {"method": "r²SCAN", "program": "dft", "energy_above_hull_meV_per_atom": 0, "magnetic_order": "none"}, "notes_on_the_results": {"notes": ["Where the gap without exact exchange is narrow or closed, as it is here, HSE06's electronic permittivity can be far off. In our test on PbS, as HSE06 relaxed it, it was 24% too low.", "Spin–orbit coupling may invert the bands, and these values, which leave it out, could then be far off.", "The remaining notes are on the crystal's structure and ground state.", "At its size, the gap in r²SCAN is typically 20 to 40% too narrow, by our tests, and can be under half the real one."]}, "run_times": {"this_property": ["HSE06 single point (22 atoms, 3×3×3 k-mesh): 25 s on 16 vCPUs (AMD EPYC).", "HSE06 DFPT permittivity and Born charges with their ground state (22 atoms, 3×3×3 k-mesh, 6×6×6 k-mesh for the field's response in a reduced basis, 2×2×2 k-mesh for the exact exchange in that response): 95 min on 32 vCPUs (AMD EPYC).", "Together these used 51 vCPU-hours."]}}